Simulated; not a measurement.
{"formula": "Y3Ga5O12", "space_group": "Ia-3d", "property": "relaxed structure and ground state", "method": {"name": "revPBE", "program": "dft", "in_general": "The crystal is relaxed with density functional theory in a plane-wave PAW code, using revPBE, a GGA functional, with spin. DFT starts from a learned potential's guess (PET-MAD or PET-OMat) where that lies near the starting structure, and from the starting structure too where the guess goes far. A few collinear magnetic orders are tried wherever a moment survives, and the relaxation keeps the starting symmetry unless such an order lowers it. All this is at 0 K, for perfectly ordered crystals, without zero-point energy, spin–orbit coupling, a Hubbard U or long-range dispersion forces."}, "structure": {"cell": {"a": 12.495}, "sites": [["Y", "24c", 0.125, 0, 0.25], ["Ga", "16a", 0, 0, 0], ["Ga", "24d", 0.375, 0, 0.25], ["O", "96h", 0.0265, 0.0551, 0.6507]], "relaxed_in": "revPBE", "starting_structure": "a measured one from the Crystallography Open Database", "before_relaxation": {"space_group": "Ia-3d", "cell": {"a": 12.273}, "sites": [["Y", "24c", 0.125, 0, 0.25], ["Ga", "16a", 0, 0, 0], ["Ga", "24d", 0.375, 0, 0.25], ["O", "96h", 0.0274, 0.0546, 0.6493]]}}, "values": {"volume_Å3_per_atom": 12.19, "density_g_per_cm3": 5.5, "formation_energy_eV_per_atom": -2.374, "band_gap_eV": 3.33, "least_direct_gap_eV": 3.33, "magnetic_order": "none"}, "measured": ["Measured at an unlisted temperature: a = 12.273 Å (Nakatsuka et al., Acta Crystallographica B, 1995; COD 2101373). The relaxed volume is 5.5% larger. In the measured cell, the relaxed fractional coordinates put every atom within 0.03 Å of its measured place."], "notes_on_the_results": {"notes": ["Relaxed Y₃Ga₅O₁₂: space group Ia-3d, 80 atoms in the primitive cell, 12.19 Å³ per atom, 5.50 g/cm³", "Neighbours: Y has 8 O (4 at 2.37 and 4 at 2.48 Å). Ga1 has 6 O at 2.03 Å [GaO₆ octahedron, angles 84 to 96°]. Ga2 has 4 O at 1.88 Å [GaO₄ tetrahedron, angles 98 to 115°]. O has 2 Ga at 1.88 and 2.03 Å (127° apart) and 2 Y at 2.37 and 2.48 Å. The shortest Y–Ga distance is 3.12 Å, Ga–Ga 3.49 Å and Y–Y 3.83 Å.", "Formation energy: −2.374 eV per atom, from hcp Y (space group P6_3/mmc), α-Ga (space group Cmce) and O₂ molecules.", "Magnetism: no moments survive from a start with parallel spins.", "Band gap (revPBE): 3.33 eV, direct, at Γ."]}, "run_times": {"this_calculation": ["The learned potential PET-MAD, first guess at the structure, which DFT may not use (80 atoms): 13 s on 4 vCPUs (AMD EPYC).", "revPBE single point, 2 runs (80 atoms): 24 s (4×4×4 k-mesh) and 91 s (3×3×3 k-mesh, spin-polarised) on 16 vCPUs.", "revPBE relaxation (80 atoms, 3×3×3 k-mesh, 6 steps): 50 s on 16 vCPUs (AMD EPYC).", "revPBE single point with band energies, 2 runs (80 atoms, 3×3×3 k-mesh): 13 s (bands at 2 k-points) and 17 s (bands at 8 k-points) on 16 vCPUs (AMD EPYC).", "Together these used 53 vCPU-minutes."]}}